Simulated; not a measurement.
{"series": "Core levels after adsorption of H2O on hydroxylated amorphous oxides", "what_changes": "the oxide", "about": "These values are gathered from the members' own records, and the series may have further members that aren't given here. A pair of members is compared in the methods that have both. The methods disagree on it if two put it in opposite orders, each by more than any stated margin, and it's otherwise too close to tell if one is within that margin. Signs are counted likewise. A percentage is null where the mean size is within the margin. Agreement between methods doesn't show that they're right.", "quantities": [{"quantity": "O 1s binding energy from the clean face's vacuum level, in eV", "methods_and_checks": ["Plane-wave PAW DFT in VASP 6.6.1, as the difference of total energies with and without a core hole, corrected on a surface for the hole's periodic images. Each functional takes the same structure, which r²SCAN+rVV10 in our DFT code relaxed, mostly from a learned potential's proposal. Each element's binding energies are tied to one measured line, so the functionals' agreement on their size shows little, and it's their changes between members that test them. The runs have a frozen core, and on our test molecules r²SCAN's 2p shifts of Al, Si, P and S were on average 6 to 7% larger than all-electron PySCF's, by up to 0.6 eV, and some metals' were off by as large a share or more. A small shift whose initial- and final-state parts nearly cancel can be off by a larger one. A member with unlike atoms of an element gives the sort that its note names. Unless the quantity names an element, that atom can be of another element from one member to the next, as the one that binds comes first. Outside metals each face has its own zero, its vacuum level, so a change of binding energy between faces includes that of their potentials, and spectra wouldn't show it as it stands. Members can differ in their site and coverage, and their own records have the known errors."], "members": [{"member": "amorphous Al₂O₃ with 7.2 OH per nm²", "note": "1s of O in H2O, bonded to 2 H, and to Al of the surface", "r²SCAN": 538.23, "HSE06": 538.2, "PBEsol": 538.08}, {"member": "amorphous SiO₂ with 4.1 OH per nm²", "note": "1s of O in H2O (which has no bond to the surface), bonded to 2 H; its sort is unchecked against measurements", "r²SCAN": 539.18, "HSE06": 539.17, "PBEsol": 539.09}, {"member": "amorphous InGaZnO₄ with 6.9 OH per nm²", "note": "1s of O in H2O, bonded to 2 H, and to Ga of the surface; its sort is unchecked against measurements", "r²SCAN": 537.72, "HSE06": 537.76, "PBEsol": 537.56}, {"member": "amorphous HfO₂ with 6.7 OH per nm²", "note": "1s of O in H2O, bonded to 2 H, and to Hf of the surface; its sort is unchecked against measurements", "r²SCAN": 537.86, "HSE06": 537.89, "PBEsol": 537.76}], "agreement": {"margin": 0.1, "all methods": {"on_each_member's_sign": {"agree": 4, "disagree": 0}, "on_each_pair's_order": {"agree": 6, "disagree": 0}}, "HSE06 against r²SCAN": {"on_each_member's_sign": {"agree": 4, "disagree": 0}, "on_each_pair's_order": {"agree": 6, "disagree": 0}, "mean_difference": 0.0075, "mean_absolute_difference_as_percent_of_the_mean_size": 0.0, "mean_absolute_difference_in_changes_between_members_as_percent_of_their_mean_size": 5.3}, "PBEsol against r²SCAN": {"on_each_member's_sign": {"agree": 4, "disagree": 0}, "on_each_pair's_order": {"agree": 6, "disagree": 0}, "mean_difference": -0.125, "mean_absolute_difference_as_percent_of_the_mean_size": 0.0, "mean_absolute_difference_in_changes_between_members_as_percent_of_their_mean_size": 5.5}}}, {"quantity": "shift from free H2O's O bonded to 2 H, in eV", "methods_and_checks": ["Plane-wave PAW DFT in VASP 6.6.1, as the difference of total energies with and without a core hole, corrected on a surface for the hole's periodic images. Each functional takes the same structure, which r²SCAN+rVV10 in our DFT code relaxed, mostly from a learned potential's proposal. Each element's binding energies are tied to one measured line, so the functionals' agreement on their size shows little, and it's their changes between members that test them. The runs have a frozen core, and on our test molecules r²SCAN's 2p shifts of Al, Si, P and S were on average 6 to 7% larger than all-electron PySCF's, by up to 0.6 eV, and some metals' were off by as large a share or more. A small shift whose initial- and final-state parts nearly cancel can be off by a larger one. A member with unlike atoms of an element gives the sort that its note names. Unless the quantity names an element, that atom can be of another element from one member to the next, as the one that binds comes first. Outside metals each face has its own zero, its vacuum level, so a change of binding energy between faces includes that of their potentials, and spectra wouldn't show it as it stands. Members can differ in their site and coverage, and their own records have the known errors."], "members": [{"member": "amorphous Al₂O₃ with 7.2 OH per nm²", "note": "1s of O in H2O, bonded to 2 H, and to Al of the surface; counted from free H2O's O bonded to 2 H", "r²SCAN": -1.67, "HSE06": -1.7, "PBEsol": -1.82}, {"member": "amorphous SiO₂ with 4.1 OH per nm²", "note": "1s of O in H2O (which has no bond to the surface), bonded to 2 H; counted from free H2O's O bonded to 2 H; its sort is unchecked against measurements", "r²SCAN": -0.72, "HSE06": -0.73, "PBEsol": -0.81}, {"member": "amorphous InGaZnO₄ with 6.9 OH per nm²", "note": "1s of O in H2O, bonded to 2 H, and to Ga of the surface; counted from free H2O's O bonded to 2 H; its sort is unchecked against measurements", "r²SCAN": -2.17, "HSE06": -2.14, "PBEsol": -2.34}, {"member": "amorphous HfO₂ with 6.7 OH per nm²", "note": "1s of O in H2O, bonded to 2 H, and to Hf of the surface; counted from free H2O's O bonded to 2 H; its sort is unchecked against measurements", "r²SCAN": -2.04, "HSE06": -2.01, "PBEsol": -2.14}], "agreement": {"margin": 0.1, "all methods": {"on_each_member's_sign": {"agree": 4, "disagree": 0}, "on_each_pair's_order": {"agree": 6, "disagree": 0}}, "HSE06 against r²SCAN": {"on_each_member's_sign": {"agree": 4, "disagree": 0}, "on_each_pair's_order": {"agree": 6, "disagree": 0}, "mean_difference": 0.005, "mean_absolute_difference_as_percent_of_the_mean_size": 1.5, "mean_absolute_difference_in_changes_between_members_as_percent_of_their_mean_size": 4.7}, "PBEsol against r²SCAN": {"on_each_member's_sign": {"agree": 4, "disagree": 0}, "on_each_pair's_order": {"agree": 6, "disagree": 0}, "mean_difference": -0.128, "mean_absolute_difference_as_percent_of_the_mean_size": 7.7, "mean_absolute_difference_in_changes_between_members_as_percent_of_their_mean_size": 6.1}}}, {"quantity": "shift from the substrate's own line, of a surface atom that the species has changed, in eV", "methods_and_checks": ["Plane-wave PAW DFT in VASP 6.6.1, as the difference of total energies with and without a core hole, corrected on a surface for the hole's periodic images. Each functional takes the same structure, which r²SCAN+rVV10 in our DFT code relaxed, mostly from a learned potential's proposal. Each element's binding energies are tied to one measured line, so the functionals' agreement on their size shows little, and it's their changes between members that test them. The runs have a frozen core, and on our test molecules r²SCAN's 2p shifts of Al, Si, P and S were on average 6 to 7% larger than all-electron PySCF's, by up to 0.6 eV, and some metals' were off by as large a share or more. A small shift whose initial- and final-state parts nearly cancel can be off by a larger one. A member with unlike atoms of an element gives the sort that its note names. Unless the quantity names an element, that atom can be of another element from one member to the next, as the one that binds comes first. Outside metals each face has its own zero, its vacuum level, so a change of binding energy between faces includes that of their potentials, and spectra wouldn't show it as it stands. Members can differ in their site and coverage, and their own records have the known errors."], "members": [{"member": "amorphous Al₂O₃ with 7.2 OH per nm²", "note": "2p3/2 of surface Al bonded to 5 O, and to O of the species", "r²SCAN": 0.09, "HSE06": 0.09, "PBEsol": 0.07}, {"member": "amorphous InGaZnO₄ with 6.9 OH per nm²", "note": "2p3/2 of surface Ga bonded to 4 O, and to O of the species; its sort is unchecked against measurements", "r²SCAN": 0.51, "HSE06": 0.55, "PBEsol": 0.5}, {"member": "amorphous HfO₂ with 6.7 OH per nm²", "note": "4f7/2 of surface Hf bonded to 6 O, and to O of the species; its sort is unchecked against measurements", "r²SCAN": 0.38, "HSE06": 0.4, "PBEsol": 0.34}], "agreement": {"margin": 0.1, "all methods": {"on_each_member's_sign": {"agree": 2, "disagree": 0, "too_close_to_tell": 1}, "on_each_pair's_order": {"agree": 3, "disagree": 0}}, "HSE06 against r²SCAN": {"on_each_member's_sign": {"agree": 2, "disagree": 0, "too_close_to_tell": 1}, "on_each_pair's_order": {"agree": 3, "disagree": 0}, "mean_difference": 0.02, "mean_absolute_difference_as_percent_of_the_mean_size": 6.1, "mean_absolute_difference_in_changes_between_members_as_percent_of_their_mean_size": 9.5}, "PBEsol against r²SCAN": {"on_each_member's_sign": {"agree": 2, "disagree": 0, "too_close_to_tell": 1}, "on_each_pair's_order": {"agree": 3, "disagree": 0}, "mean_difference": -0.0233, "mean_absolute_difference_as_percent_of_the_mean_size": 7.1, "mean_absolute_difference_in_changes_between_members_as_percent_of_their_mean_size": 7.1}}}]}